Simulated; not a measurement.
{"formula": "Co", "space_group": "P6_3/mmc", "property": "magnetic moments under pressure", "method": {"name": "r²SCAN, from cells of slightly less and more volume with the shape and atoms relaxed, at 0 K", "program": "dft", "known_error": "In our tests of r²SCAN on three strongly magnetic metals, the net moment's fall with pressure was within 12% of the measured one in two of them, but three times too small in YFe₂, and in 29 crystals whose d ln m/d ln V was 1 or more, another meta-GGA found no magnetic order in half, and typically differed by a factor of two in the rest."}, "notes": ["The remaining notes are on the crystal's structure and ground state.", "A crystal with this formula and space group has been made, but this one began from another, predicted structure, and needn't have the same arrangement of atoms.", "r²SCAN can give a metal moments that are too large, or that the real one lacks, and can choose the wrong order."], "structure": {"cell": {"a": 2.472, "c": 8.072}, "sites": [["Co", "2a", 0, 0, 0], ["Co", "2c", "1/3", "2/3", 0.25]], "relaxed_in": "r²SCAN", "starting_structure": "a calculated one from the Alexandria database"}, "values": {"log_moment_slope_with_log_volume": 0.45, "hydrostatic_bulk_modulus_GPa": 224}, "measured": ["Measured on Co (hcp, P63/mmc): bulk modulus 191.4 GPa.", "Measured on Co (hcp, P63/mmc): bulk modulus 186 GPa.", "Measured on Co (hexagonal, P63/mmc): bulk modulus 189.8 GPa (single crystal, 298 K, adiabatic, from single-crystal elastic constants, Voigt average)."], "ground_state": {"method": "r²SCAN", "program": "dft", "energy_above_hull_meV_per_atom": 23, "magnetic_order": "ferromagnetic"}, "notes_on_the_results": {"notes": ["With 2% less and more volume (steps of 0.02 in ln V), and the shape and atoms relaxed, in the same magnetic order, the pressure changes by +4.75 and −4.19 GPa, which is a bulk modulus of 224 GPa. Each 1% of volume changes a by 0.33% and c by 0.34%.", "The integral of the spin density's size, which is 2.07 μB per atom, changes by −0.83% when squeezed and by +0.97% when stretched, so d ln m/d ln V is 0.45. The net moment changes by −0.011 and +0.016 μB per formula unit.", "The remaining notes are on the crystal's structure and ground state.", "The crystal lies 23 meV per atom above another structure of this formula, one from the Materials Project in space group Im-3m."]}, "run_times": {"this_property": ["r²SCAN relaxation in a fixed cell, 5 runs (4 atoms, 6,561 k-points, spin-polarised, 1 step): 8 to 11 s each on 16 vCPUs (AMD EPYC), summing to 46 s."]}}